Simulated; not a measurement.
{"formula": "AgRhF6", "space_group": "Fm-3m", "property": "Bader charges", "method": {"name": "r²SCAN, with Bader's analysis of the density", "program": "our DFT code", "known_error": "In our tests on over 100 crystals, our DFT code's and VASP's mean charges of an element differed by 0.01 e in the median, and by about 0.3 e at most, in perchlorates, where our DFT code's match a calculation with all the electrons."}, "notes": ["A Bader charge is not an oxidation state: in a salt it's usually smaller, and in an alloy it also counts how the atoms share the space.", "Our own script averages the atoms' charges, and gives any maximum of the density on a bond between two like atoms of a non-metal or metalloid to those atoms.", "The remaining notes are on the crystal's structure and ground state.", "r²SCAN can choose the wrong magnetic order, or give one to a crystal that really has none."], "caution": "The crystal's structure or ground state is in some doubt; see the notes after the results.", "values": {"mean_charges_e": {"Ag": 1.09, "Rh": 2.23, "F": -0.55}, "mean_basin_volumes_Å3": {"Ag": 17.6, "Rh": 9.9, "F": 15.6}}, "structure": {"cell": {"a": 8.369}, "sites": [["Ag", "4a", 0, 0, 0], ["Rh", "4b", 0.5, 0.5, 0.5], ["F", "24e", 0.2746, 0, 0]], "relaxed_in": "r²SCAN", "starting_structure": "a calculated one from the Open Quantum Materials Database"}, "ground_state": {"method": "r²SCAN", "program": "our DFT code", "energy_above_hull_meV_per_atom": 63, "magnetic_order": "ferromagnetic", "kind_of_order_is_decided_in_this_method": false}, "notes_on_the_results": {"notes": ["The basins leave out 17% of the cell, where the density is under 0.001 electrons per bohr³.", "The remaining notes are on the crystal's structure and ground state.", "The crystal lies 63 meV per atom above another structure of this formula, one from Alexandria in space group R-3.", "The magnetic order is undecided, since the lowest states are too close to rank with confidence.", "A distortion to a lower symmetry strains the crystal by up to 1.5%, which is averaged out in the structure that is given.", "Without a U, the gap in r²SCAN of a compound with moments on an open d shell can be several times too narrow.", "The ground state leaves out spin–orbit coupling, which is strong on Rh, and can change or remove the moments, and with them the order and any gap."]}, "run_times": {"this_property": ["Our DFT code, r²SCAN single point with Bader charges (8 atoms, 7×7×7 k-mesh, spin-polarised): 51 s on 4 vCPUs (Intel Xeon)."]}}